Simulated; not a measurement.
{"formula": "KMg2AlF8", "space_group": "C2/m", "property": "relaxed structure and formation energy", "method": {"name": "r²SCAN", "program": "dft", "known_error": "On oxides and halides in our tests, it missed measured formation enthalpies by 0.07 eV per atom and volumes by 1% on average. Its competing phases and elements may have used any of our builds. Put on one zero, their energies agreed within 0.13 meV per atom in nine of ten, but about one magnetic run in fifty ended in another state."}, "notes": ["A learned potential took the relaxation's first steps, and DFT finished it. No distortion of lower symmetry was looked for, except any that an order of spins or orbitals brings, so the crystal may be unstable against one.", "The hull is built from a list of measured and predicted phases of these elements, in the same method. Most of those were relaxed by a learned potential and then loosely by DFT, which in a few left the potential's cell as it was.", "A label such as F1 counts that element's sites, in the structure's order.", "The formation energy is relative to bcc K, hcp Mg, fcc Al and F₂ molecules.", "Our list of phases has no other structure of this formula, so none was compared.", "The gap of a halide in r²SCAN is typically 25 to 35% too narrow, by our tests."], "structure": {"cell": {"a": 7.73, "b": 6.082, "c": 6.983, "beta": 104.6}, "sites": [["K", "2a", 0, 0, 0], ["Mg", "4i", 0.449, 0, 0.7694], ["Al", "2c", 0, 0, 0.5], ["F", "4i", 0.2375, 0, 0.5531], ["F", "4i", 0.3412, 0, -0.0062], ["F", "8j", 0.0109, 0.2138, 0.687]], "relaxed_in": "r²SCAN", "before_relaxation": {"source": "a calculated one from the Alexandria database", "space_group": "C2/m", "cell": {"a": 7.831, "b": 6.203, "c": 7.05, "beta": 102.97}, "sites": [["K", "2a", 0, 0, 0], ["Mg", "4i", 0.4456, 0, 0.7702], ["Al", "2c", 0, 0, 0.5], ["F", "4i", 0.235, 0, 0.5616], ["F", "4i", 0.3432, 0, 0.0021], ["F", "8j", 0.0013, 0.213, 0.6853]]}}, "values": {"formation_energy_eV_per_atom": -3.65, "energy_above_hull_meV_per_atom": 100, "cohesive_energy_eV_per_atom": 4.89, "band_gap_eV": 7.44, "gap_is_direct": true, "least_direct_gap_eV": 7.44, "density_g_per_cm3": 2.79, "volume_Å3_per_atom": 13.24, "magnetic_order": "none", "dimensions_of_bonding": 3, "is_polar": false, "nearest_neighbours_Å": {"Al–F": 1.78, "Mg–F": 1.93, "K–F": 2.56}, "neighbours": {"K": "10 F (4 at 2.56, 2 at 2.65 and 4 at 3.28 Å) [2 more F at 3.84 Å]", "Mg": "5 F (3 at 1.93, 1 at 1.95 and 1 at 2.00 Å) [MgF₅ trigonal bipyramid]", "Al": "6 F (2 at 1.78 and 4 at 1.83 Å) [AlF₆ octahedron]", "F1": "1 Al at 1.78 Å and 1 Mg at 1.93 Å", "F2": "2 Mg at 1.95 and 2.00 Å (104° apart) and 3 K (1 at 2.65 and 2 at 3.28 Å)", "F3": "1 Al at 1.83 Å, 1 Mg at 1.93 Å and 1 K at 2.56 Å"}, "shortest_distances_of_other_pairs_Å": {"Mg–Mg": 3.12, "K–Mg": 3.42, "K–Al": 3.49, "Mg–Al": 3.51}, "lowest_mixture_of_other_formulas": [{"formula": "KMgAlF6", "space_group": "Pnma", "share_of_atoms": 0.75, "formation_energy_eV_per_atom": -3.721, "structure_is_by_analogy": true}, {"formula": "MgF2", "space_group": "P4_2/mnm", "share_of_atoms": 0.25, "formation_energy_eV_per_atom": -3.835, "structure_is_from": "the Materials Project"}], "energy_above_that_mixture_meV_per_atom": 100}, "notes_on_the_results": {"notes": ["Through its 5 F, Mg shares an edge with 1 Mg, and corners with 3 Al. Through its 6 F, Al shares corners with 6 Mg. That count leaves out K.", "No moments survive from a start with parallel spins.", "The band gap is direct, at Γ."]}, "run_times": {"relaxation_and_ground_state": ["The learned potential PET-MAD, first guess at the structure, which DFT may not use (12 atoms): 16 s on 4 vCPUs (Intel Xeon).", "r²SCAN single point, 2 runs (12 atoms): 16 s (75 k-points, spin-polarised) and 19 s (256 k-points) on 4 vCPUs (Intel Xeon).", "r²SCAN relaxation (12 atoms, 75 k-points, 6 steps): 9 s on 16 vCPUs (Intel Xeon).", "r²SCAN single point with band energies (12 atoms, 75 k-points, bands at 125 k-points): 8 s on 16 vCPUs (Intel Xeon).", "r²SCAN single point with band energies (12 atoms, 75 k-points, bands at 5 k-points): 8 s on 4 vCPUs (Intel Xeon).", "Together these used 8.5 vCPU-minutes."]}}